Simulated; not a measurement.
{"series": "GaN with n Ca on cation sites and n Hf on cation sites, in a cell of 48 formula units, stress-free", "what_changes": "the number n", "about": "These values are gathered from the members' own records, and the series may have further members that aren't given here. A pair of members is compared in the methods that have both. The methods disagree on it if two put it in opposite orders, each by more than any stated margin, and it's otherwise too close to tell if one is within that margin. Signs are counted likewise. A percentage is null where the mean size is within the margin. Agreement between methods doesn't show that they're right.", "quantities": [{"quantity": "the rock salt phase's energy over the wurtzite phase's, in meV per formula unit", "methods_and_checks": ["DFT, from structures that the learned potential PET-MAD proposed. Each semilocal functional has its own relaxations, and any other method is a single point on those of r²SCAN+rVV10. Rock salt's cations are always quasi-random. The nearest checks against measurements follow, for r²SCAN+rVV10. The dopant's share past which rock salt is lower than wurtzite, against where it first appears in films: 33% off on 4 values (mark 25%). This missed our marks. It's 49% against 35 to 40% in AlScN, 37% against 58% in ZnMgO, and 19% against 30% in AlCrN."], "members": [{"member": "n = 0 (Ga48N48)", "r²SCAN+rVV10": 891.3, "r²SCAN": 947.1, "PBEsol": 860.5, "LDA": 880.6, "HSE06": 955.1, "RPA@r²SCAN": 882.7}, {"member": "n = 2 (Ga44Ca2Hf2N48)", "r²SCAN+rVV10": 736.8, "r²SCAN": 792.5, "PBEsol": 704.0, "LDA": 716.7, "HSE06": 802.4}, {"member": "n = 4 (Ga40Ca4Hf4N48)", "note": "Its own record lists a doubt. In r²SCAN, the rock salt phase distorted past our own limit of 0.40 Å rms.", "r²SCAN+rVV10": 597.8, "PBEsol": 564.7, "LDA": 571.5, "HSE06": 663.3}, {"member": "n = 6 (Ga36Ca6Hf6N48)", "note": "Its own record lists a doubt. In r²SCAN, the rock salt phase distorted past our own limit of 0.40 Å rms. In PBEsol, the rock salt phase distorted past our own limit of 0.40 Å rms.", "r²SCAN+rVV10": 463.8, "LDA": 434.9, "HSE06": 516.1}, {"member": "n = 8 (Ga32Ca8Hf8N48)", "note": "Its own record lists a doubt. In r²SCAN, the rock salt phase distorted past our own limit of 0.40 Å rms.", "r²SCAN+rVV10": 352.8, "PBEsol": 334.1, "LDA": 335.3, "HSE06": 395.6}, {"member": "n = 12 (Ga24Ca12Hf12N48)", "r²SCAN+rVV10": 123.6, "r²SCAN": 168.3, "PBEsol": 115.2, "LDA": 99.8, "HSE06": 175.4}], "agreement": {"margin": 2.0, "all methods": {"on_each_member's_sign": {"agree": 6, "disagree": 0}, "on_each_pair's_order": {"agree": 15, "disagree": 0}}, "LDA against r²SCAN+rVV10": {"on_each_member's_sign": {"agree": 6, "disagree": 0}, "on_each_pair's_order": {"agree": 15, "disagree": 0}, "mean_difference": -21.2, "mean_absolute_difference_as_percent_of_the_mean_size": 4.0, "mean_absolute_difference_in_changes_between_members_as_percent_of_their_mean_size": 2.4}, "HSE06 against r²SCAN+rVV10": {"on_each_member's_sign": {"agree": 6, "disagree": 0}, "on_each_pair's_order": {"agree": 15, "disagree": 0}, "mean_difference": 57.0, "mean_absolute_difference_as_percent_of_the_mean_size": 10.8, "mean_absolute_difference_in_changes_between_members_as_percent_of_their_mean_size": 3.3}, "PBEsol against r²SCAN+rVV10": {"on_each_member's_sign": {"agree": 5, "disagree": 0}, "on_each_pair's_order": {"agree": 10, "disagree": 0}, "mean_difference": -24.8, "mean_absolute_difference_as_percent_of_the_mean_size": 4.6, "mean_absolute_difference_in_changes_between_members_as_percent_of_their_mean_size": 3.3}, "r²SCAN against r²SCAN+rVV10": {"on_each_member's_sign": {"agree": 3, "disagree": 0}, "on_each_pair's_order": {"agree": 3, "disagree": 0}, "mean_difference": 52.1, "mean_absolute_difference_as_percent_of_the_mean_size": 8.9, "mean_absolute_difference_in_changes_between_members_as_percent_of_their_mean_size": 1.4}}}, {"quantity": "the wurtzite phase's gap, in eV", "methods_and_checks": ["DFT, from structures that the learned potential PET-MAD proposed. Each semilocal functional has its own relaxations, and any other method is a single point on those of r²SCAN+rVV10. The gap counts a defect's level. The nearest checks against measurements follow. The HSE06 gap, against AlScN, AlBN, AlYN and ZnMgO films: 12% off on 13 values (mark 10%); the changes are 39% off; 7 of 8 go the right way. This missed our marks."], "members": [{"member": "n = 0 (Ga48N48)", "r²SCAN+rVV10": 2.37, "r²SCAN": 2.36, "PBEsol": 1.89, "LDA": 2.13, "HSE06": 3.26, "G₀W₀@r²SCAN": 3.6}, {"member": "n = 2 (Ga44Ca2Hf2N48)", "r²SCAN+rVV10": 2.25, "r²SCAN": 2.24, "PBEsol": 1.78, "LDA": 2.0, "HSE06": 3.16}, {"member": "n = 4 (Ga40Ca4Hf4N48)", "r²SCAN+rVV10": 2.06, "r²SCAN": 2.06, "PBEsol": 1.61, "LDA": 1.81, "HSE06": 2.94}, {"member": "n = 6 (Ga36Ca6Hf6N48)", "r²SCAN+rVV10": 1.57, "r²SCAN": 1.57, "PBEsol": 1.17, "LDA": 1.35, "HSE06": 2.39}, {"member": "n = 8 (Ga32Ca8Hf8N48)", "r²SCAN+rVV10": 1.67, "r²SCAN": 1.67, "PBEsol": 1.27, "LDA": 1.44, "HSE06": 2.46}, {"member": "n = 12 (Ga24Ca12Hf12N48)", "r²SCAN+rVV10": 1.71, "r²SCAN": 1.71, "PBEsol": 1.32, "LDA": 1.47, "HSE06": 2.46}], "agreement": {"margin": 0.03, "all methods": {"on_each_member's_sign": {"agree": 6, "disagree": 0}, "on_each_pair's_order": {"agree": 14, "disagree": 0, "too_close_to_tell": 1}}, "r²SCAN against r²SCAN+rVV10": {"on_each_member's_sign": {"agree": 6, "disagree": 0}, "on_each_pair's_order": {"agree": 15, "disagree": 0}, "mean_difference": -0.00333, "mean_absolute_difference_as_percent_of_the_mean_size": 0.2, "mean_absolute_difference_in_changes_between_members_as_percent_of_their_mean_size": 1.3}, "PBEsol against r²SCAN+rVV10": {"on_each_member's_sign": {"agree": 6, "disagree": 0}, "on_each_pair's_order": {"agree": 15, "disagree": 0}, "mean_difference": -0.432, "mean_absolute_difference_as_percent_of_the_mean_size": 22.3, "mean_absolute_difference_in_changes_between_members_as_percent_of_their_mean_size": 11.7}, "LDA against r²SCAN+rVV10": {"on_each_member's_sign": {"agree": 6, "disagree": 0}, "on_each_pair's_order": {"agree": 14, "disagree": 0, "too_close_to_tell": 1}, "mean_difference": -0.238, "mean_absolute_difference_as_percent_of_the_mean_size": 12.3, "mean_absolute_difference_in_changes_between_members_as_percent_of_their_mean_size": 3.4}, "HSE06 against r²SCAN+rVV10": {"on_each_member's_sign": {"agree": 6, "disagree": 0}, "on_each_pair's_order": {"agree": 14, "disagree": 0, "too_close_to_tell": 1}, "mean_difference": 0.84, "mean_absolute_difference_as_percent_of_the_mean_size": 43.3, "mean_absolute_difference_in_changes_between_members_as_percent_of_their_mean_size": 19.0}}}, {"quantity": "the barrier to uniform reversal by the layered hexagonal structure, in meV per formula unit", "methods_and_checks": ["DFT, from structures that the learned potential PET-MAD proposed. Each semilocal functional has its own relaxations, and any other method is a single point on those of r²SCAN+rVV10. A barrier is its top over the starting state, so it leaves out the larger climb from any lower structure on the way. Barriers have no measured values. The nearest checks against measurements follow, for r²SCAN+rVV10. The steepest slope of a uniform reversal's energy against its polarisation, in stress-free cells, against alloy films' coercive fields: 4.0 times as large on 9 values (mark 50%). This missed our marks. In clamped AlScN it's 6 times. Films switch by nuclei and moving walls. That slope's relative changes, against those of coercive fields: the changes are 39% off; 12 of 14 go the right way. This met our marks."], "members": [{"member": "n = 0 (Ga48N48)", "r²SCAN+rVV10": 490.2, "r²SCAN": 495.4, "PBEsol": 468.1, "LDA": 487.0, "HSE06": 489.7, "RPA@r²SCAN": 488.3}, {"member": "n = 2 (Ga44Ca2Hf2N48)", "r²SCAN+rVV10": 411.9, "r²SCAN": 419.1, "PBEsol": 389.7, "LDA": 403.5, "HSE06": 414.9}, {"member": "n = 4 (Ga40Ca4Hf4N48)", "r²SCAN+rVV10": 341.0, "r²SCAN": 349.6, "PBEsol": 317.9, "LDA": 326.9, "HSE06": 347.0}, {"member": "n = 6 (Ga36Ca6Hf6N48)", "r²SCAN+rVV10": 278.3, "r²SCAN": 288.2, "PBEsol": 257.5, "LDA": 262.5, "HSE06": 285.7}, {"member": "n = 8 (Ga32Ca8Hf8N48)", "r²SCAN+rVV10": 238.1, "r²SCAN": 249.2, "PBEsol": 217.1, "LDA": 218.4, "HSE06": 247.4}, {"member": "n = 12 (Ga24Ca12Hf12N48)", "r²SCAN+rVV10": 128.3, "r²SCAN": 139.6, "PBEsol": 112.7, "LDA": 107.8, "HSE06": 137.7}], "agreement": {"margin": 2.0, "all methods": {"on_each_member's_sign": {"agree": 6, "disagree": 0}, "on_each_pair's_order": {"agree": 15, "disagree": 0}}, "r²SCAN against r²SCAN+rVV10": {"on_each_member's_sign": {"agree": 6, "disagree": 0}, "on_each_pair's_order": {"agree": 15, "disagree": 0}, "mean_difference": 8.88, "mean_absolute_difference_as_percent_of_the_mean_size": 2.8, "mean_absolute_difference_in_changes_between_members_as_percent_of_their_mean_size": 1.8}, "PBEsol against r²SCAN+rVV10": {"on_each_member's_sign": {"agree": 6, "disagree": 0}, "on_each_pair's_order": {"agree": 15, "disagree": 0}, "mean_difference": -20.8, "mean_absolute_difference_as_percent_of_the_mean_size": 6.6, "mean_absolute_difference_in_changes_between_members_as_percent_of_their_mean_size": 1.8}, "LDA against r²SCAN+rVV10": {"on_each_member's_sign": {"agree": 6, "disagree": 0}, "on_each_pair's_order": {"agree": 15, "disagree": 0}, "mean_difference": -13.6, "mean_absolute_difference_as_percent_of_the_mean_size": 4.3, "mean_absolute_difference_in_changes_between_members_as_percent_of_their_mean_size": 5.1}, "HSE06 against r²SCAN+rVV10": {"on_each_member's_sign": {"agree": 6, "disagree": 0}, "on_each_pair's_order": {"agree": 15, "disagree": 0}, "mean_difference": 5.77, "mean_absolute_difference_as_percent_of_the_mean_size": 1.9, "mean_absolute_difference_in_changes_between_members_as_percent_of_their_mean_size": 2.9}}}, {"quantity": "the barrier on the lowest free path found, in meV per formula unit", "methods_and_checks": ["DFT, from structures that the learned potential PET-MAD proposed. Each semilocal functional has its own relaxations, and any other method is a single point on those of r²SCAN+rVV10. A barrier is its top over the starting state, so it leaves out the larger climb from any lower structure on the way. On a free path the rows of atoms needn't reverse in step, so its barrier depends on the cell's size. The main method is r²SCAN+rVV10. The other methods have only the saddle that is highest in the main one. Barriers have no measured values. The nearest checks against measurements follow, for r²SCAN+rVV10. The steepest slope of a uniform reversal's energy against its polarisation, in stress-free cells, against alloy films' coercive fields: 4.0 times as large on 9 values (mark 50%). This missed our marks. In clamped AlScN it's 6 times. Films switch by nuclei and moving walls. That slope's relative changes, against those of coercive fields: the changes are 39% off; 12 of 14 go the right way. This met our marks."], "members": [{"member": "n = 0 (Ga48N48)", "r²SCAN+rVV10": 126.2, "r²SCAN": 120.0, "PBEsol": 118.5, "LDA": 126.6, "HSE06": 116.4}, {"member": "n = 2 (Ga44Ca2Hf2N48)", "r²SCAN+rVV10": 107.8, "r²SCAN": 102.0, "PBEsol": 101.3, "LDA": 108.2, "HSE06": 98.9}, {"member": "n = 4 (Ga40Ca4Hf4N48)", "r²SCAN+rVV10": 93.4, "r²SCAN": 88.5, "PBEsol": 86.6, "LDA": 92.4, "HSE06": 85.0}, {"member": "n = 6 (Ga36Ca6Hf6N48)", "r²SCAN+rVV10": 75.2, "r²SCAN": 71.7, "PBEsol": 69.1, "LDA": 73.8, "HSE06": 69.8}, {"member": "n = 8 (Ga32Ca8Hf8N48)", "r²SCAN+rVV10": 73.0, "r²SCAN": 66.5, "PBEsol": 69.5, "LDA": 76.7, "HSE06": 62.5}, {"member": "n = 12 (Ga24Ca12Hf12N48)", "r²SCAN+rVV10": 44.1, "r²SCAN": 46.2, "PBEsol": 41.0, "LDA": 40.3, "HSE06": 45.0}], "agreement": {"margin": 2.0, "all methods": {"on_each_member's_sign": {"agree": 6, "disagree": 0}, "on_each_pair's_order": {"agree": 14, "disagree": 1}}, "r²SCAN against r²SCAN+rVV10": {"on_each_member's_sign": {"agree": 6, "disagree": 0}, "on_each_pair's_order": {"agree": 15, "disagree": 0}, "mean_difference": -4.13, "mean_absolute_difference_as_percent_of_the_mean_size": 5.6, "mean_absolute_difference_in_changes_between_members_as_percent_of_their_mean_size": 9.8}, "PBEsol against r²SCAN+rVV10": {"on_each_member's_sign": {"agree": 6, "disagree": 0}, "on_each_pair's_order": {"agree": 14, "disagree": 0, "too_close_to_tell": 1}, "mean_difference": -5.62, "mean_absolute_difference_as_percent_of_the_mean_size": 6.5, "mean_absolute_difference_in_changes_between_members_as_percent_of_their_mean_size": 6.2}, "LDA against r²SCAN+rVV10": {"on_each_member's_sign": {"agree": 6, "disagree": 0}, "on_each_pair's_order": {"agree": 14, "disagree": 1}, "mean_difference": -0.283, "mean_absolute_difference_as_percent_of_the_mean_size": 2.1, "mean_absolute_difference_in_changes_between_members_as_percent_of_their_mean_size": 8.3}, "HSE06 against r²SCAN+rVV10": {"on_each_member's_sign": {"agree": 6, "disagree": 0}, "on_each_pair's_order": {"agree": 15, "disagree": 0}, "mean_difference": -7.02, "mean_absolute_difference_as_percent_of_the_mean_size": 8.4, "mean_absolute_difference_in_changes_between_members_as_percent_of_their_mean_size": 13.3}}}, {"quantity": "the polarisation that reverses by the layered hexagonal structure, in μC/cm²", "methods_and_checks": ["DFT, from structures that the learned potential PET-MAD proposed. Each semilocal functional has its own relaxations, and any other method is a single point on those of r²SCAN+rVV10. The nearest checks against measurements follow, for r²SCAN+rVV10. The polarisation, against the remanent one of AlScN, AlBN, AlYN, AlGdN, GaScN and ZnMgO films: 7% off on 15 values (mark 10%); the changes are 37% off; 6 of 6 go the right way. This met our marks."], "members": [{"member": "n = 0 (Ga48N48)", "r²SCAN+rVV10": 134.2, "r²SCAN": 133.5, "PBEsol": 133.7, "LDA": 136.6}, {"member": "n = 2 (Ga44Ca2Hf2N48)", "r²SCAN+rVV10": 129.4, "r²SCAN": 128.8, "PBEsol": 129.1, "LDA": 131.8}, {"member": "n = 4 (Ga40Ca4Hf4N48)", "r²SCAN+rVV10": 123.5, "r²SCAN": 123.1, "PBEsol": 123.4, "LDA": 125.8}, {"member": "n = 6 (Ga36Ca6Hf6N48)", "r²SCAN+rVV10": 118.6, "r²SCAN": 118.3, "PBEsol": 118.6, "LDA": 120.7}, {"member": "n = 8 (Ga32Ca8Hf8N48)", "r²SCAN+rVV10": 114.4, "r²SCAN": 114.2, "PBEsol": 114.5, "LDA": 116.4}, {"member": "n = 12 (Ga24Ca12Hf12N48)", "r²SCAN+rVV10": 98.8, "r²SCAN": 99.6, "PBEsol": 99.5, "LDA": 100.0}], "agreement": {"margin": 0.3, "all methods": {"on_each_member's_sign": {"agree": 6, "disagree": 0}, "on_each_pair's_order": {"agree": 15, "disagree": 0}}, "r²SCAN against r²SCAN+rVV10": {"on_each_member's_sign": {"agree": 6, "disagree": 0}, "on_each_pair's_order": {"agree": 15, "disagree": 0}, "mean_difference": -0.233, "mean_absolute_difference_as_percent_of_the_mean_size": 0.4, "mean_absolute_difference_in_changes_between_members_as_percent_of_their_mean_size": 3.9}, "PBEsol against r²SCAN+rVV10": {"on_each_member's_sign": {"agree": 6, "disagree": 0}, "on_each_pair's_order": {"agree": 15, "disagree": 0}, "mean_difference": -0.0167, "mean_absolute_difference_as_percent_of_the_mean_size": 0.2, "mean_absolute_difference_in_changes_between_members_as_percent_of_their_mean_size": 3.2}, "LDA against r²SCAN+rVV10": {"on_each_member's_sign": {"agree": 6, "disagree": 0}, "on_each_pair's_order": {"agree": 15, "disagree": 0}, "mean_difference": 2.07, "mean_absolute_difference_as_percent_of_the_mean_size": 1.7, "mean_absolute_difference_in_changes_between_members_as_percent_of_their_mean_size": 3.3}}}]}